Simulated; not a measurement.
{"formula": "C7H7ClCuN", "space_group": "P2_1/c", "property": "spin–orbit splittings at the band edges", "method": {"name": "r²SCAN with spin–orbit coupling", "program": "dft", "known_error": "In our tests on 11 semiconductors with no atom heavier than tellurium, r²SCAN's split-off energies were typically 5% under the measured ones (in Carrier and Wei, arXiv:cond-mat/0403409), while its gaps are usually too narrow, and its spin splittings have had only one test against measurement (Sakano et al., arXiv:1205.3005)."}, "notes": ["The bands, and so the gap, were made self-consistent with spin–orbit coupling, with no atom moved.", "The crystal has an inversion, which with time reversal keeps every level twofold, so no band's spins are split.", "Coordinates of k are in the reciprocal axes of the conventional cell.", "The remaining notes are on the crystal's structure and ground state.", "r²SCAN binds monovalent Cu in halides too weakly against divalent Cu and the metal, by 0.3 to 0.5 eV for each Cu atom in our tests against measurement. So it makes the real CuCl, CuBr and CuI unstable, and halides with less Cu too stable.", "r²SCAN+rVV10 puts Cu's and Ag's filled d levels too high, so such a compound's gap is typically 0.6 to 1.1 eV too narrow, and can close."], "values": {"r²SCAN_gap_without_the_coupling_eV": 2.27, "r²SCAN_gap_with_the_coupling_eV": 2.27, "valence_top_at": "Γ", "conduction_bottom_at": "zone-boundary point k = (0.5, 0.5, −0.5)", "valence_spin_splitting_meV": 0, "valence_spin_splitting_coefficient_α_eV_Å": 0, "conduction_spin_splitting_meV": 0, "conduction_spin_splitting_coefficient_α_eV_Å": 0}, "structure": {"cell": {"a": 7.858, "b": 9.354, "c": 10.476, "beta": 109.89}, "sites": [["N", "4e", 0.1641, 0.0112, 0.2879], ["H", "4e", 0.036, 0.5717, 0.1352], ["H", "4e", 0.1118, 0.7073, 0.5231], ["H", "4e", 0.198, 0.2195, 0.5852], ["H", "4e", 0.2793, 0.0594, 0.8005], ["H", "4e", 0.341, 0.5646, 0.6971], ["H", "4e", 0.4861, 0.1308, -0.0092], ["H", "4e", 0.5238, 0.2448, 0.1406], ["Cu", "4e", 0.3531, 0.1219, 0.4248], ["C", "4e", 0.0079, 0.5098, 0.2131], ["C", "4e", 0.0721, 0.6463, 0.5963], ["C", "4e", 0.1076, 0.1455, 0.9073], ["C", "4e", 0.1449, 0.0649, 0.8072], ["C", "4e", 0.2014, 0.5674, 0.6934], ["C", "4e", 0.2457, 0.2247, 0.0127], ["C", "4e", 0.4315, 0.2085, 0.0436], ["Cl", "4e", 0.3921, 0.5748, 0.1177]], "relaxed_in": "r²SCAN+rVV10", "starting_structure": "a measured one from the Crystallography Open Database"}, "ground_state": {"method": "r²SCAN+rVV10", "program": "dft", "energy_above_hull_meV_per_atom": 216, "magnetic_order": "none"}, "notes_on_the_results": {"notes": ["Without the coupling, neither edge is a threefold level that lies clear of the other bands, so no split-off energy is given."]}, "run_times": {"this_property": ["r²SCAN single point, 2 runs (68 atoms): 12 s (16 k-points) and 20 s (48 k-points) on 16 vCPUs (AMD EPYC).", "r²SCAN single point with band energies, 2 runs (68 atoms, 16 k-points): 21 s (bands at 25 k-points) and 30 s (bands at 63 k-points) on 16 vCPUs (AMD EPYC).", "r²SCAN+SOC single point with band energies (68 atoms, 16 k-points, with a search for the band edges over many further k-points): 32 s on 16 vCPUs (AMD EPYC).", "Together these used 31 vCPU-minutes."]}}